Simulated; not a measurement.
{"formula": "Ca5TeSe4", "space_group": "I4/m", "property": "dielectric response", "method": {"name": "r²SCAN perturbation theory for the field, and r²SCAN+rVV10 finite displacements for the vibrations, at 0 K", "program": "dft", "known_error": "In our tests against measurements, in r²SCAN, electronic permittivities of main-group and closed-shell compounds were typically 4% too high (65 crystals), and static ones under 20 were 4% off (85, mostly measured at room temperature)."}, "notes": ["The indices and the reflectance, at normal incidence, hold well below the gap and above the vibrations, and the polarisability is by Clausius and Mossotti's relation.", "Tensors have x along a and y in the plane of a and b, and a Born tensor is that of the atom at its site's listed position, with a row for each direction of the field. An element's sites are numbered in the structure's order.", "The listed frequencies are harmonic, at Γ and transverse, with each degenerate set given once. Stability away from Γ wasn't calculated.", "The values leave out spin–orbit coupling.", "The remaining notes are on the crystal's structure and ground state.", "The gap in r²SCAN+rVV10 is typically 20 to 30% too narrow, by our tests.", "With spin–orbit coupling a gap in r²SCAN+rVV10 is usually too narrow, so it needn't be nearer the real one than the gap without."], "values": {"static_permittivity": 11.3, "electronic_permittivity": 5.29, "ionic_permittivity": 6.01, "refractive_index": 2.3, "principal_refractive_indices": [2.301, 2.301, 2.301], "birefringence": 0.0, "reflectance_below_the_gap": 0.155, "electronic_polarisability_Å3_per_formula_unit": 38.0, "static_permittivity_tensor": [[11.1, 0, 0], [0, 11.1, 0], [0, 0, 11.6]], "electronic_permittivity_tensor": [[5.29, 0, 0], [0, 5.29, 0], [0, 0, 5.29]], "born_charges_e": [{"site": "Ca1", "mean": 2.32, "tensor": [[2.25, 0, 0], [0, 2.25, 0], [0, 0, 2.44]]}, {"site": "Ca2", "mean": 2.34, "tensor": [[2.38, 0.02, 0], [0.03, 2.34, 0], [0, 0, 2.3]]}, {"site": "Te", "mean": -2.13, "tensor": [[-2.1, -0.01, 0], [0.01, -2.1, 0], [0, 0, -2.19]]}, {"site": "Se", "mean": -2.39, "tensor": [[-2.4, 0, 0], [-0.01, -2.4, 0], [0, 0, -2.36]]}], "infrared_active_frequencies_cm-1": [79, 104, 126, 159, 162, 180, 209, 240], "permittivity_that_each_adds": [0.02, 0.09, 0.05, 1.22, 1.92, 1.86, 0.69, 0.18], "other_optical_frequencies_cm-1": [101, 103, 118, 123, 131, 134, 170, 171, 172, 190, 203, 214], "highest_polar_longitudinal_frequency_cm-1": 270}, "structure": {"cell": {"a": 9.48, "c": 6.014}, "sites": [["Ca", "2a", 0, 0, 0], ["Ca", "8h", 0.1897, 0.3952, 0], ["Te", "2b", 0, 0, 0.5], ["Se", "8h", 0.1026, 0.6991, 0]], "relaxed_in": "r²SCAN+rVV10", "starting_structure": "a calculated one from the Alexandria database"}, "ground_state": {"method": "r²SCAN+rVV10", "program": "dft", "energy_above_hull_meV_per_atom": 20, "magnetic_order": "none"}, "notes_on_the_results": {"notes": ["Of the 6.01 that the ions add to the mean permittivity, 1.92 comes from the vibration at 162 cm⁻¹ (kinetic energy 64% Ca and 36% Se), 1.86 from that at 180 cm⁻¹ (75% Ca and 23% Se) and 1.22 from that at 159 cm⁻¹ (65% Ca and 31% Se). The polar vibrations' mean frequency, weighted by what each adds and taken over inverse squares, is 169 cm⁻¹.", "The lowest optical vibration's kinetic energy is 60% Te, 25% Ca and 15% Se, and the highest one's 80% Ca and 20% Te.", "The structure's symmetry forbids piezoelectricity."]}, "run_times": {"this_property": ["r²SCAN+rVV10 finite-difference Γ-point phonons with their ground state (10 atoms, 48 k-points): 64 s on 16 vCPUs (Intel Xeon).", "r²SCAN DFPT permittivity and Born charges with their ground state (10 atoms, 48 k-points, further k-points of its own for the field's response): 19 s on 16 vCPUs (AMD EPYC).", "Together these used 22 vCPU-minutes."]}}